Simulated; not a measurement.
{"fragment": "MoCl4", "formula": "MoCl4", "covered_by": "H*, 12 in the cell, or 10.7 a nm²", "face": "Mo(110)", "about": "Part of a network of reactions for the thermal atomic layer deposition of Mo on itself. The slab was cut from the crystal at rev-vdW-DF2's lattice (a = 3.149 Å), and is 6.7 Å thick, with its lowest 50% of atoms held. In rev-vdW-DF2's tests of this slab with Cl, CO and an adatom, a finer k-mesh than the energies' moved an energy of adsorption by up to 0.03 eV (1.5%), a wider cell (where the site was the same) by 0.02 eV (0.8%), and more held layers by 0.02 eV (0.9%), where the percentages are of those energies' mean size. ", "method": "Plane-wave PAW DFT in our DFT code. rev-vdW-DF2 made the structures and vibrations, from starts that learned potentials proposed, and r²SCAN+rVV10, optB88-vdW and RPBE are single points on those structures. optB88-vdW is close kin to rev-vdW-DF2, so their agreement shows little. RPBE has no dispersion, so it binds large fragments too weakly, to the slab and to each other. A star marks what is adsorbed. Energies are electronic, with no zero-point energy unless they say so. PET-MAD ran with D3 dispersion. The slab is Mo64, with its lowest 32 atoms held, in a cell of 1.12 nm² by 22.5 Å, with a dipole correction. Its k-mesh is 2×2 shifted for structures and 3×3 for energies, which are extrapolated from a Gaussian smearing of 0.2 eV. Each energy had a search for lower electronic states. rev-vdW-DF2's also tested for a magnet, and the other methods have spin only where it found one. In a bond or a structure the slab's atoms are marked (s) and the layer's (l), and z is from the slab's highest atom under the layer alone. Atoms count as bonded within 1.22 times the sum of their covalent radii plus 0.1 Å, and hollows of different stacking aren't told apart. Wavenumbers are with the slab held still, so by the reduced mass the stretch of a bond to one of its atoms is too low, by up to about half where that atom is much the lighter. The layer is held still too, so the stretch of a heavy atom's bond to one of its light atoms can be several times too low. The layer's copies are spectators, and whatever the equation names is added to them. Every structure has that same count, which stay whole on the slab but are arranged anew, and its energy is taken against the layer alone, as its own search arranged it, which needn't be the lowest way. What is added can squeeze the spectators into the rest of a small cell, which can cost more than on a wide face at this coverage. Only a metal atom that is added, bare or in a complex, may bond to spectators, and not if one of its ligands is their like. Any other bond to one counts as another species, and so as another step. Whether such a layer would form, or last at a process's temperature, isn't tested here.", "the_layer_alone_in_rev-vdW-DF2": {"copies_by_their_bonds": {"H to 3 Mo": 12}}, "known_errors": ["Against 9 binding energies of H, O and small molecules on Ru, Rh and Ir, derived from measurements, the mean absolute error was 0.33 eV (29% of the mean size) in rev-vdW-DF2, 0.49 (43%) in r²SCAN+rVV10, 0.33 (29%) in optB88-vdW and 0.29 (25%) in RPBE. In rev-vdW-DF2, all of them were too strong. RPBE's error is mostly that of NH₃ and two alkanes, which it binds too weakly or not at all. In rev-vdW-DF2, 7 differences between them of over 0.2 eV (0.61 on average) were 25% off, and 100% had the right sign. So rev-vdW-DF2 missed our pass mark (0.2 eV and 25%, with differences under 50% off and 85% right in sign). Trends between faces are barely tested. No measured case had a halogen, a precursor or a large ligand, or was on Mo or a compound.", "In all 26 whole reactions that were checked against tabulated enthalpies (of metal halides, carbonyls and RuO₄), all four methods put the way from the gaseous precursor to the film too far uphill, by a mean 1.6 to 1.9 eV a molecule (47% to 57% of the mean size). Their spread doesn't show this error, and how it's shared among the steps is unknown.", "That check is of clean faces. Among spectators only two values were checked, water's binding among O on Ru and CO's barrier to burning among O on Rh (with 0.44 of a layer, against the measured 0.5), and the mean absolute error was 0.18 eV (20% of the mean size) in rev-vdW-DF2, 0.33 (37%) in r²SCAN+rVV10, 0.18 (21%) in optB88-vdW and 0.27 (30%) in RPBE. These are too few for a pass.", "A lower arrangement may exist. A fragment that is no step's reactant has seldom had such a start.", "Of 161 random states and tops on covered faces, a search twice as long from another seed found one lower by over 0.1 eV for 29 (18%), by 1.12 eV at most, and only a higher one for 25. It found one for 1 of the 2 that had none.", "In 14 random cases with no spin in the narrower cells, VASP's r²SCAN+rVV10 gave the saddles' heights over their two ends within 0.008 eV of this program's on average (1.0% of their mean size), and 0.04 eV at worst."], "search": "The learned potential PET-MAD relaxed 56 starts, and then 32 changes to the lowest. The starts brought the free molecule down onto the layer or into a hole in it, or took its poses from the clean face, so a lower form may lie behind a barrier. Some were set aside, as it broke up (7 starts). Another learned potential relaxed the lowest again. DFT relaxed 5 of the proposed structures.", "reaction": "MoCl4(g) → MoCl4*", "its_energy_eV": {"covered": {"rev-vdW-DF2": -4.44, "r²SCAN+rVV10": -4.52, "optB88-vdW": -4.31, "RPBE": -2.12, "range": "2.40 eV, 62% of their mean size (0.21 eV without RPBE)", "signs": "agree"}, "clean": {"rev-vdW-DF2": -5.74, "r²SCAN+rVV10": -5.91, "optB88-vdW": -5.64, "RPBE": -3.59}}, "rise_from_the_clean_face_eV": {"rev-vdW-DF2": 1.3, "r²SCAN+rVV10": 1.39, "optB88-vdW": 1.33, "RPBE": 1.47, "range": "0.17 eV, 12% of their mean size (0.09 eV without RPBE)", "signs": "agree"}, "entrance": "PET-MAD pressed the molecule through the layer onto the slab and lifted it off in several ways, and DFT relaxed only the highest point of the lowest one or two, with the height of its centre held and springs that keep its bonds from stretching far, which can raise it. A point whose layer then moved by over 0.8 Å is passed over, so the easiest way in may be lower. It lay 2.8 Å from the slab, and at -0.56 eV against the free molecule in rev-vdW-DF2. So no clear barrier over the gas was seen, but the potential may hide one further in.", "in_rev-vdW-DF2": {"bonded": "Mo to 3 Mo; Cl to 2 Mo; Cl to 1 Mo (×2); Cl to 3 Mo", "bonded_on_the_clean_face": "Mo to 4 Mo; Cl to 1 Mo (×2); Cl to 3 Mo (×2)", "bonds_to_the_slab_Å": {"Mo1–Mo(s)": [2.52, 2.55, 3.09], "Cl2–Mo(s)": [2.52, 2.82], "Cl3–Mo(s)": [2.83], "Cl4–Mo(s)": [2.65], "Cl5–Mo(s)": [2.52, 2.63, 2.79]}, "own_bonds_Å": {"Mo1–Cl2": 2.47, "Mo1–Cl3": 2.37, "Mo1–Cl4": 2.44, "Mo1–Cl5": 2.58}, "bader_charge_e": -1.35, "bader_charges_e": {"Mo1": 0.87, "Cl2": -0.55, "Cl3": -0.55, "Cl4": -0.56, "Cl5": -0.56}, "work_function_eV": {"the_layer_alone": 4.84, "with_it": 4.91}, "wavenumbers_cm-1": "57 69 91 93 112 135 156 164 178 194 212 234 252 274 317", "to_the_nearest_spectators_Å": ["Cl2–H(l) 2.57", "Cl4–H(l) 2.63", "Cl3–H(l) 2.73"], "structure_Å": "Mo1 0.00 0.00 2.04; Cl2 1.44 1.99 2.27; Cl3 -0.80 -2.11 2.76; Cl4 -1.79 1.55 2.62; Cl5 2.29 -1.19 2.03; Mo(s) 0.38 2.30 0.01; Mo(s) 1.28 -0.31 -0.11; Mo(s) -1.44 -0.30 -0.05; Mo(s) 3.07 2.23 -0.01; Mo(s) -0.56 -2.89 0.04; Mo(s) -2.36 2.24 0.12; Mo(s) 2.22 -2.87 0.00; Mo(s) 4.00 -0.33 -0.01; H(l) 0.78 4.19 1.11; H(l) -3.90 1.29 1.07; H(l) -2.06 -3.85 1.06"}, "doubts": ["Some of these results are doubtful; see the notes after them."], "notes_on_the_results": {"doubts": ["On PET-MAD 7 of 56 starts of MoCl4* broke up, so it may split where it reaches the slab, as most of those starts put it in a ready hole in the layer. Its state is only the lowest that stayed whole.", "In rev-vdW-DF2 4 of 5 starts of MoCl4* on the clean face didn't stay as they were. The lowest of those became MoCl2* + 2 Cl*, 0.98 eV below the given state, which may be short-lived.", "On PET-MAD 63 of 64 starts of MoCl4* on the clean face broke up, so it may split as it lands. Its state is only the lowest that stayed whole."]}, "run_times": ["a search for a fragment's layers with the learned potential PET-MAD (90 atoms): 822 s on 16 vCPUs (AMD EPYC).", "anneals by molecular dynamics, and relaxations with a learned potential, and not DFT (76 atoms): 95 s on one shared H100.", "relaxations with a learned potential, and not DFT, 2 runs (76 to 81 atoms): 1 s each on one shared H100.", "rev-vdW-DF2 relaxation of a slab in our DFT code, 9 runs (76 to 81 atoms): 32 to 602 s each on 16 vCPUs (AMD EPYC, Intel Xeon).", "rev-vdW-DF2 single point on a slab in our DFT code, with a search for lower electronic states, 6 runs (76 to 81 atoms): 19 to 439 s each on 16 vCPUs (AMD EPYC).", "a search for a fragment's poses with the learned potential PET-MAD (69 atoms): 373 s on 16 vCPUs (AMD EPYC).", "a search for a fragment's poses among spectators with the learned potential PET-MAD (81 atoms): 469 s on 16 vCPUs (Intel Xeon).", "r²SCAN+rVV10 single point on a slab in our DFT code, with a search for lower electronic states, 4 runs (76 to 81 atoms): 164 to 303 s each on 16 vCPUs (AMD EPYC, Intel Xeon).", "optB88-vdW single point on a slab in our DFT code, with a search for lower electronic states, 4 runs (76 to 81 atoms): 36 to 185 s each on 16 vCPUs (AMD EPYC).", "RPBE single point on a slab in our DFT code, with a search for lower electronic states, 4 runs (76 to 81 atoms): 33 to 191 s each on 16 vCPUs (AMD EPYC).", "rev-vdW-DF2 force constants of an adsorbate by finite differences in our DFT code (81 atoms): 564 s on 16 vCPUs (AMD EPYC).", "rev-vdW-DF2 relaxation with a molecule's height held in our DFT code, with the learned potential PET-MAD choosing the steps (81 atoms): 360 s on 16 vCPUs (Intel Xeon)."]}